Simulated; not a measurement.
{"formula": "TaSe3", "space_group": "P2_1/m", "property": "pair of antisites", "of": {"defect": "Se and Ta on each other's sites", "ends_as": "another defect, in which an exchanged atom lies far from the site that it was given", "charge": 0}, "method": {"name": "r²SCAN+rVV10 supercell, relaxed in a fixed cell", "program": "dft", "known_error": "It wasn't checked against measurement; in our tests larger cells changed it by up to 0.52 eV, and may change it by more where the two atoms aren't neighbours or leave their sites."}, "notes": ["Two nearby atoms of unlike elements, from among Se and Ta, were exchanged in a supercell of 48 atoms that repeats every 9.9 Å, and all atoms were relaxed in the fixed cell.", "An element's sites are numbered in the order in which the structure lists them.", "The values leave out spin–orbit coupling."], "caution": "Some of these results are doubtful; see the notes after them.", "structure": {"cell": {"a": 9.895, "b": 3.51, "c": 10.503, "beta": 106.57}, "sites": [["Ta", "2e", 0.048, 0.25, 0.3288], ["Ta", "2e", 0.3746, 0.25, 0.8072], ["Se", "2e", 0.119, 0.25, 0.601], ["Se", "2e", 0.4253, 0.25, 0.0852], ["Se", "2e", 0.5795, 0.25, 0.3632], ["Se", "2e", 0.7425, 0.25, 0.6132], ["Se", "2e", 0.798, 0.25, 0.1319], ["Se", "2e", 0.9218, 0.25, 0.8447]], "relaxed_in": "r²SCAN+rVV10", "starting_structure": "a calculated one from the Materials Project"}, "values": {"energy_to_exchange_two_nearby_atoms_eV": 4.67}, "ground_state": {"method": "r²SCAN+rVV10", "program": "dft", "energy_above_hull_meV_per_atom": 0, "magnetic_order": "none"}, "notes_on_the_results": {"notes": ["The cheapest pair that stays exchanged is Se4–Ta1 (2.65 Å), whose exchange takes 4.67 eV.", "The exchanged Ta ends 1.9 Å from the site that it was given, so the energy is that of what the swap turns into, and not of a plain pair of antisites. The distances that shorten by 0.4 Å or more, to under 3.6 Å, are 1 Se–Ta from 3.43 to 2.40 Å, 1 Se–Ta from 3.51 to 2.55 Å, 1 Se–Ta from 4.40 to 2.61 Å, 1 Ta–Ta from 4.58 to 3.40 Å and 1 Se–Se from 4.35 to 3.46 Å. In all, 1 Ta and 1 Se move by 1.6 to 1.9 Å.", "The defect shifts the Fermi level of so small a cell, so the energy can lie 0.5 eV above a lone defect's.", "A learned potential (PET-OMat) gave DFT its first guesses. It also pushed the atoms around this pair to look for other minima, and the lowest that it reached in that way led DFT to the form that counts. Also relaxed: Se4–Ta1 (2.65 Å) from its first guess, 0.21 eV higher; Se2–Ta2 (2.65 Å) from its first guess, 0.28 eV higher; Se3–Ta2 (2.64 Å), 0.49 eV higher; Se2–Ta2 (2.65 Å) from a pushed guess, 0.71 eV higher; Se1–Ta2 (2.82 Å), 1.00 eV higher; Se6–Ta1 (5.61 Å), 1.39 eV higher; Se5–Ta2 (4.59 Å), 2.20 eV higher. Part of that comparison is only on the relaxation's coarser k-points. Se2–Ta2 (2.82 Å), Se4–Ta2 (4.58 Å), Se5–Ta2 (2.65 Å), Se6–Ta1 (2.61 Å) and Se6–Ta1 (4.88 Å) don't count, since on relaxing one of the two atoms goes back to its own site, or to another site of its element, or a like atom takes the site that it left. But the exchange of Se2–Ta2 (2.82 Å) then leaves another defect, with an atom of Se 1.9 Å from the nearest Se site. That takes only about 4.3 eV, on the relaxation's k-points and with no further check, so the crystal may disorder more easily than its swap suggests. Further pairs were relaxed only with that potential, which puts Se4–Ta2 (4.65 Å), Se6–Ta2 (4.61 Å), Se1–Ta1 (2.65 Å) and 7 more higher, though it can misrank them.", "The remaining notes are on the crystal's structure and ground state.", "The ground state's bands, in r²SCAN+rVV10, touch or overlap only slightly, and that functional can close a real gap."]}, "run_times": {"this_property": ["The learned potential PET-OMat, relaxations of a supercell with an antisite pair, 2 runs (48 atoms): 31 s (3 defect positions) and 1.7 min (18 defect positions) on 16 vCPUs (AMD EPYC).", "r²SCAN+rVV10 relaxation in a fixed cell, 15 runs (48 atoms, 16 k-points): from 62 s (6 steps) to 4.5 min (25 steps) on 16 vCPUs (AMD EPYC), summing to 34 min.", "r²SCAN+rVV10 single point, 29 runs: from 39 s (16 atoms, 450 k-points) to 4.4 min (48 atoms, 150 k-points) on 16 vCPUs, summing to 58 min.", "r²SCAN+rVV10 single point (16 atoms, 48 k-points): 14 s on 4 vCPUs (AMD EPYC).", "Together these used 25 vCPU-hours.", "Its runs, timed or not, include those on the perfect crystal."]}}